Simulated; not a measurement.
{"formula": "CuGa3As2Te2", "space_group": "P-4m2", "property": "point defect", "of": {"defect": "O on As's site"}, "method": {"name": "HSE06 supercell at one k-point, with the atoms held where r²SCAN+rVV10 left them after a search in PBEsol, and corrected for its size", "program": "VASP 6.6.1, with our DFT code for the band gap and the permittivities, our DFT code for the step to the valence-band top, and pydefect 0.10.1 for the correction", "known_error": "Twenty donors' levels were 0.13 eV from measured ones on average, but the eight deeper than 0.1 eV were 0.3 off and the worst 1.2. Any check of this hybrid's levels against measurement, here or in the notes, used r²SCAN's step from the supercell's highest filled level to the valence-band top. None was repeated with the hybrid's own step, which is used here. That step is calculated in our DFT code, and is taken to be the same in VASP."}, "notes": ["Only the nearest neighbours are listed, so longer bonds may be left out.", "The remaining notes are on the crystal's structure and ground state.", "r²SCAN+rVV10 puts Cu's and Ag's filled d levels too high, so such a compound's gap is typically 0.6 to 1.1 eV too narrow, and can close.", "With spin–orbit coupling a gap in r²SCAN+rVV10 is usually too narrow, so it needn't be nearer the real one than the gap without."], "caution": "Some of these results are doubtful; see the notes after them.", "structure": {"cell": {"a": 4.098, "c": 11.733}, "sites": [["Cu", "1a", 0, 0, 0], ["Ga", "1d", 0, 0, 0.5], ["Ga", "2f", 0.5, 0.5, 0.2653], ["As", "2g", 0, 0.5, 0.3822], ["Te", "2g", 0, 0.5, 0.8742]], "relaxed_in": "r²SCAN+rVV10", "starting_structure": "a calculated one, made by putting other elements into a structure from the Materials Project or the Crystallography Open Database and relaxing it with the learned potential PET-OMat"}, "values": {"host_band_gap_eV": 0.93, "stable_charges": [1, -1], "transition_levels": [{"charges": "+1/-1", "above_valence_band_eV": 0.34, "below_conduction_band_eV": 0.59}]}, "ground_state": {"method": "r²SCAN+rVV10", "program": "our DFT code", "energy_above_hull_meV_per_atom": 16, "magnetic_order": "none"}, "notes_on_the_results": {"notes": ["Charges from +1 to −1 were calculated, in a supercell of 64 atoms whose images lie 11.6 Å apart. There, at one mean-value k-point, away from Γ, VASP relaxed 13 defect structures with PBEsol, and then, with r²SCAN+rVV10, the best at each charge that the defect held. A relaxation stops, often at its first step in the second functional, once it is predicted to gain under 4 meV more in the first or 8 meV in the second, and that gain is counted. One that runs out of steps may have up to 50 meV left. The size correction (after Kumagai and Oba) uses a static permittivity of 12.3 to 12.5 by axis, from our DFT code's perturbation theory with r²SCAN. That functional gives this crystal a direct gap of only 0.42 eV, so the permittivity is a rough one, from a coarse k-mesh that avoids the points of high symmetry.", "VASP then ran HSE06 on three of the defect's structures and on the perfect cell, with the atoms held. Those are the states that were stable in r²SCAN or might become so, and the hybrid hasn't tested any other charge. The valence-band top is the perfect cell's highest level, moved by HSE06's own step from its k-point to the true top, and the gap of 0.9 eV is HSE06's by our DFT code. These values leave out spin–orbit coupling, which narrows the ground state's gap by 0.12 eV. The step from the perfect cell's highest filled level to the valence-band top is 0.16 eV, by two HSE06 runs in our DFT code on r²SCAN+rVV10's structures: the perfect supercell at its one k-point, and the crystal's own cell on a k-mesh. Having only one k-point shifts that level, usually downwards through the exact exchange, and counting the step from it cancels that error.", "As the Fermi level rises through the gap, the defect's charge goes from +1 to −1. (+1/−1) lies 0.34 eV above the valence-band top and 0.59 eV below the conduction-band bottom. It takes more than one electron at once (negative U), and there the charge 0 lies 0.31 eV higher by a hydrogen-like estimate.", "Counting from the valence-band top, the study from r²SCAN+rVV10's energies, in the same gap, has (+1/−1) at 0.26 eV.", "At a charge of +1, it has 3 Ga at 1.99 to 2.03 Å, where As had 4 Ga at 2.47 Å (of which 1 Ga is now 3.58 Å away), and lies 0.5 Å off the site. At a charge of −1, it has 3 Ga at 1.93 to 2.06 Å, where As had 4 Ga at 2.47 Å (of which 1 Ga is now 3.13 Å away), and lies 0.8 Å off the site, and one Ga atom has moved 1.1 Å towards the defect's site."]}, "run_times": {"this_property": ["Our DFT code, r²SCAN single point, 2 runs (8 atoms): 11 s (50 k-points) and 14 s (196 k-points) on 4 vCPUs (AMD EPYC).", "Our DFT code, r²SCAN single point with band energies, 3 runs (8 atoms): from 11 s (147 k-points, bands at 4 k-points) to 30 s (128 k-points, bands at 85 k-points) on 4 vCPUs (AMD EPYC), summing to 54 s.", "Our DFT code, HSE06 single point with band energies (8 atoms, 147 k-points, bands at 3 k-points): 2.0 min on 16 vCPUs (AMD EPYC).", "Our DFT code, HSE06 single point (8 atoms, 147 k-points): 60 s on 16 vCPUs (AMD EPYC).", "Our DFT code, r²SCAN DFPT permittivity and Born charges with their ground state (8 atoms, 50 k-points): 6.3 min on 4 vCPUs (AMD EPYC).", "Our DFT code, r²SCAN DFPT Γ-point phonons with their ground state (8 atoms, 50 k-points): 22 min on 4 vCPUs (AMD EPYC).", "pydefect, finite-size charge corrections, 13 runs: 2 to 3 s each on 4 vCPUs (AMD EPYC), summing to 28 s.", "Our DFT code, HSE06 single point of the perfect supercell for the step to the valence-band top (64 atoms, 1 k-point): 60 s on 16 vCPUs (Intel Xeon).", "Our DFT code, HSE06 single point with band edges for the step to the valence-band top (8 atoms, 108 k-points): 46 s on 16 vCPUs (Intel Xeon).", "Its runs, timed or not, include those on the perfect crystal, and the semilocal search for the defect's structures."]}}